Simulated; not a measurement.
{"molecule": "SiEt(NMe2)3", "what": "How tris(dimethylamino)(ethyl)silane ionises, takes up an electron and breaks into ions, in the gas", "formula": "C8H23N3Si", "ligands": {"Et": "ethyl", "NMe2": "dimethylamido"}, "about": "Each species is calculated as one molecule in vacuum, in its lowest form found. Molecules are chosen to fill series, and some have never been made.", "series": ["The ions of Si(NMe2)3X, in the gas", "The ions of SiEtX3, in the gas", "The ions of SiEt₄₋ₙ(NMe2)ₙ, in the gas", "The ions of SiEt(NMe2)ₙ, in the gas", "Ions by the loss of X from Si(NMe2)3X, in the gas", "Ions by the loss of Et from SiEtX3, in the gas", "Ions by the loss of Et from SiEt(NMe2)ₙ, in the gas", "Ions by the loss of NMe2 from Si(NMe2)3X, in the gas", "Ions by the loss of X from SiEtX3, in the gas", "Ions by the loss of NMe2 from SiEt(NMe2)ₙ, in the gas"], "method": {"program": "PySCF 2.15.1, with density fitting. Our own code converges most of its orbitals, by direct minimisation, moves the atoms, and does some of its sums in a faster order.", "structures": "Relaxed in ωB97X-D3(BJ) and def2-TZVP (def2-SVP on C and H past 12 atoms), with core potentials beyond Kr, and with diffuse s and p functions for an anion. Differences of its forces gave the harmonic vibrations. Hirshfeld's charges and spins rest on spherical, spin-restricted Hartree–Fock atoms in their ground configurations, with fractional fillings.", "search": "A neutral's shapes, conformers and spins were searched with the learned potential OrbMol-v2, and then with DFT. Each ion was relaxed in its likely spins, first in def2-SVP, from the neutral's structure, from forms that the potential proposed and, with up to 8 atoms, from stretched and bent ones. NMe2⁺ also started with a hydrogen moved on to the radical's N, O or S. An ion is given in the lowest form that any start reached, even if its bonds changed. Other isomers weren't searched for, and may lie lower.", "energies": "Differences of single points on those structures, with all electrons and scalar relativity (X2C), in x2c-TZVPPall with diffuse s, p and d functions (on H, x2c-TZVPall with a diffuse s). Each electronic state is the lowest found in ωB97X-D3(BJ), and the other methods start from it. Open shells are unrestricted, and so is a singlet where that was found to lower it. The main method is ωB97M-V, whose VV10 term is added after convergence, and B2GP-PLYP is a double hybrid. Each species has the spin that is lowest in ωB97M-V, unless all three other functionals put another lower. PBE0, and r²SCAN more so, tend to spread a hole or an extra electron too widely, which makes such ions too stable. An anion counts only if it holds its electron, in ωB97M-V and at its own structure, since the energy of one that doesn't depends on the basis.", "shared_terms": "Every method's value includes the same spin–orbit shift, from two-component X2C with Boettger's screening, in a split-valence basis, with 30% exact and 70% non-collinear Slater exchange, whose spin part is scaled where a transition metal's spin would otherwise change. In tests that scaling itself lowered a state by up to 0.14 eV (2% of an ionisation energy), and which states had it isn't recorded. The shift can also miss much of a degenerate level's lowering, which matters most in small radicals of heavy metals. Adiabatic values and thresholds are for 0 K, with the same unscaled zero-point energies. Vertical ones have none. An affinity is positive where the anion lies below the neutral.", "neutrals_whose_search_was_refined_in_PBE0-D3(BJ)_in_dft": ["SiEt(NMe2)3", "Si(NMe2)3", "C2H5", "SiEt(NMe2)2", "NMe2"]}, "checks_against_measurements": ["On 58 measured vertical ionisation energies of main-group molecules (all closed-shell, and mostly halides, hydrides and organics), ωB97M-V is off by a mean of 0.14 eV (1.3%), which passes the limit of 3% that was set beforehand, as do its trends. It had no case like this one, so this counts as unchecked.", "On 34 measured adiabatic ionisation energies of main-group molecules (mostly small hydrides, halides and alkyls, and none of Ga, In, Sn or Zn), ωB97M-V is off by a mean of 0.16 eV (1.6%), which passes the limit of 3% that was set beforehand, as do its trends. It had no case like this one, so this counts as unchecked.", "On 16 measured thresholds of dissociative ionisation (of halomethanes, three hydrides and three carbonyls), ωB97M-V is off by a mean of 0.25 eV (2.1%), which passes the limit of 3% that was set beforehand, as do its trends. It had no case like this one, so this counts as unchecked.", "Vertical affinities and the other thresholds have no check of their own."], "check_of_the_search": "120 of these molecules, of up to 25 atoms, were drawn at random and calculated again from other starts, with twice the search. Of 63 main-group ones, 59 kept their ionisation energies and adiabatic affinity within 0.05 eV (about 0.5% of an ionisation energy), and in 1 a value changed by over 0.2 eV or only one search found the ion. Of 57 with a transition metal, 54 kept their ionisation energies and adiabatic affinity within 0.05 eV (about 0.5% of an ionisation energy), and in none a value changed by over 0.2 eV or only one search found the ion.", "check_in_a_second_code": "Psi4 1.11 repeated ωB97M-V's single points for 56 small molecules drawn at random, from its own first guess and with no search for the electronic state. Of 99 adiabatic ionisation energies and affinities, 88 agree within 0.02 eV (about 0.2% of an ionisation energy, or 1% of an affinity), and 9 differ by over 0.1 eV. In 8 of those Psi4's total energies are the higher, as they would be if it stopped in a higher state. The median difference is 0.3 meV. ", "ionisation": {"vertical_ionisation_energy": {"eV": {"ωB97M-V": 7.64, "PBE0-D3(BJ)": 7.23, "r²SCAN-D4": 6.94, "B2GP-PLYP-D3(BJ)": 7.44}, "agreement": "They agree on its sign, and span 0.70 eV (9% of ωB97M-V's).", "of_which_eV": {"spin–orbit": 0.0}}, "adiabatic_ionisation_energy": {"eV": {"ωB97M-V": 7.24, "PBE0-D3(BJ)": 6.92, "r²SCAN-D4": 6.72, "B2GP-PLYP-D3(BJ)": 7.11}, "agreement": "They agree on its sign, and span 0.52 eV (7% of ωB97M-V's).", "of_which_eV": {"zero-point": -0.02, "spin–orbit": 0.0}}, "the_ion's_relaxation_from_the_neutral's_structure_in_ωB97M-V_eV": -0.38, "the_orbital_that_is_emptied_in_ωB97M-V": {"percent_on": {"N 2p": 77, "H 1s": 18}, "rms_radius_Å": 2.2, "without_that_electron_it_is_a": "doublet"}}, "attachment": {"notes": ["At the neutral's structure, SiEt(NMe2)3⁻ isn't bound in these calculations, so no vertical affinity is given.", "No form of SiEt(NMe2)3⁻ was found that holds its electron and lies less than 1 eV above SiEt(NMe2)3, in ωB97X-D3(BJ) and without zero-point energy."]}, "breaking": {"a_threshold_is": "The least energy that an electron has to bring, for two parts at rest in their lowest forms. An ion can appear later than that, since no barrier or rate of breaking is calculated, and attachment happens only at the molecule's resonances, which aren't calculated either. A negative threshold means that the step gives out energy. To break a bond into neutrals or an ion pair, an electron usually has to excite the molecule first, which can take several eV more than the energy given. Only the breaks that are listed were calculated, and another, such as one within a ligand or the loss of H2 or HX, may need less.", "breaks": [{"parts": [{"species": "Si(NMe2)3", "name": "tris(dimethylamido)silicon", "spins": {"Si(NMe2)3": "doublet", "Si(NMe2)3⁺": "singlet", "Si(NMe2)3⁻": "singlet"}, "in_ωB97M-V_eV": {"adiabatic ionisation energy": 4.78, "adiabatic electron affinity": 1.13}}, {"species": "C2H5", "name": "ethyl radical", "spins": {"C2H5": "doublet", "C2H5⁺": "singlet", "C2H5⁻": "singlet"}, "in_ωB97M-V_eV": {"adiabatic ionisation energy": 7.99, "adiabatic electron affinity": -0.24}}], "thresholds": [{"bond dissociation energy at 0 K": "SiEt(NMe2)3 → Si(NMe2)3 + C2H5", "eV": {"ωB97M-V": 3.84, "PBE0-D3(BJ)": 3.55, "r²SCAN-D4": 3.34, "B2GP-PLYP-D3(BJ)": 3.67}, "agreement": "They agree on its sign, and span 0.50 eV (13% of ωB97M-V's).", "of_which_eV": {"zero-point": -0.23, "spin–orbit": 0.0}}, {"dissociative ionisation": "e⁻ + SiEt(NMe2)3 → Si(NMe2)3⁺ + C2H5 + 2 e⁻", "eV": {"ωB97M-V": 8.62, "PBE0-D3(BJ)": 8.53, "r²SCAN-D4": 8.35, "B2GP-PLYP-D3(BJ)": 8.47}, "agreement": "They agree on its sign, and span 0.27 eV (3% of ωB97M-V's).", "of_which_eV": {"zero-point": -0.1, "spin–orbit": 0.0}, "dissociation_energy_of_SiEt(NMe2)3⁺_into_these_in_ωB97M-V_eV": 1.37}, {"dissociative ionisation": "e⁻ + SiEt(NMe2)3 → Si(NMe2)3 + C2H5⁺ + 2 e⁻", "eV": {"ωB97M-V": 11.83, "PBE0-D3(BJ)": 11.71, "r²SCAN-D4": 11.62, "B2GP-PLYP-D3(BJ)": 11.76}, "agreement": "They agree on its sign, and span 0.21 eV (2% of ωB97M-V's).", "of_which_eV": {"zero-point": -0.19, "spin–orbit": 0.0}, "dissociation_energy_of_SiEt(NMe2)3⁺_into_these_in_ωB97M-V_eV": 4.59}, {"dissociative attachment": "e⁻ + SiEt(NMe2)3 → Si(NMe2)3⁻ + C2H5", "eV": {"ωB97M-V": 2.71, "PBE0-D3(BJ)": 2.65, "r²SCAN-D4": 2.47, "B2GP-PLYP-D3(BJ)": 2.74}, "agreement": "They agree on its sign, and span 0.27 eV (10% of ωB97M-V's).", "of_which_eV": {"zero-point": -0.32, "spin–orbit": 0.0}}, {"dissociative attachment": "e⁻ + SiEt(NMe2)3 → Si(NMe2)3 + C2H5⁻", "eV": {"ωB97M-V": 4.08, "PBE0-D3(BJ)": 3.94, "r²SCAN-D4": 3.78, "B2GP-PLYP-D3(BJ)": 4.01}, "agreement": "They agree on its sign, and span 0.30 eV (7% of ωB97M-V's).", "of_which_eV": {"zero-point": -0.27, "spin–orbit": 0.0}}, {"ion pair": "e⁻ + SiEt(NMe2)3 → Si(NMe2)3⁺ + C2H5⁻ + e⁻", "eV": {"ωB97M-V": 8.86, "PBE0-D3(BJ)": 8.92, "r²SCAN-D4": 8.79, "B2GP-PLYP-D3(BJ)": 8.81}, "agreement": "They agree on its sign, and span 0.13 eV (1% of ωB97M-V's).", "of_which_eV": {"zero-point": -0.14, "spin–orbit": 0.0}}]}, {"parts": [{"species": "SiEt(NMe2)2", "name": "bis(dimethylamido)(ethyl)silicon", "spins": {"SiEt(NMe2)2": "doublet", "SiEt(NMe2)2⁺": "singlet", "SiEt(NMe2)2⁻": "singlet"}, "in_ωB97M-V_eV": {"adiabatic ionisation energy": 4.98, "adiabatic electron affinity": 1.07}}, {"species": "NMe2", "name": "dimethylaminyl radical", "spins": {"NMe2": "doublet", "NMe2⁺": "singlet", "NMe2⁻": "singlet"}, "in_ωB97M-V_eV": {"adiabatic ionisation energy, to NMe2⁺ (rearranged)": 5.76, "adiabatic electron affinity": 0.47}, "notes": ["NMe2⁺ has 1 stretched or broken C–H bond (1.97 Å) and 1 new N–H contact at a bonding distance (1.02 Å).", "In the search's def2-SVP, the lowest form with the neutral's bonds is a triplet 3.2 eV higher, which may not be a minimum."]}], "thresholds": [{"bond dissociation energy at 0 K": "SiEt(NMe2)3 → SiEt(NMe2)2 + NMe2", "eV": {"ωB97M-V": 4.24, "PBE0-D3(BJ)": 3.93, "r²SCAN-D4": 3.76, "B2GP-PLYP-D3(BJ)": 4.14}, "agreement": "They agree on its sign, and span 0.48 eV (11% of ωB97M-V's).", "of_which_eV": {"zero-point": -0.18, "spin–orbit": 0.0}}, {"dissociative ionisation": "e⁻ + SiEt(NMe2)3 → SiEt(NMe2)2⁺ + NMe2 + 2 e⁻", "eV": {"ωB97M-V": 9.22, "PBE0-D3(BJ)": 9.09, "r²SCAN-D4": 8.96, "B2GP-PLYP-D3(BJ)": 9.15}, "agreement": "They agree on its sign, and span 0.26 eV (3% of ωB97M-V's).", "of_which_eV": {"zero-point": -0.09, "spin–orbit": 0.0}, "dissociation_energy_of_SiEt(NMe2)3⁺_into_these_in_ωB97M-V_eV": 1.98}, {"dissociative ionisation": "e⁻ + SiEt(NMe2)3 → SiEt(NMe2)2 + NMe2⁺ (rearranged) + 2 e⁻", "eV": {"ωB97M-V": 10.0, "PBE0-D3(BJ)": 9.82, "r²SCAN-D4": 9.75, "B2GP-PLYP-D3(BJ)": 9.87}, "agreement": "They agree on its sign, and span 0.25 eV (2% of ωB97M-V's).", "of_which_eV": {"zero-point": -0.03, "spin–orbit": 0.0}, "dissociation_energy_of_SiEt(NMe2)3⁺_into_these_in_ωB97M-V_eV": 2.76}, {"dissociative attachment": "e⁻ + SiEt(NMe2)3 → SiEt(NMe2)2⁻ + NMe2", "eV": {"ωB97M-V": 3.18, "PBE0-D3(BJ)": 3.09, "r²SCAN-D4": 2.94, "B2GP-PLYP-D3(BJ)": 3.25}, "agreement": "They agree on its sign, and span 0.31 eV (10% of ωB97M-V's).", "of_which_eV": {"zero-point": -0.29, "spin–orbit": 0.0}}, {"dissociative attachment": "e⁻ + SiEt(NMe2)3 → SiEt(NMe2)2 + NMe2⁻", "eV": {"ωB97M-V": 3.78, "PBE0-D3(BJ)": 3.53, "r²SCAN-D4": 3.36, "B2GP-PLYP-D3(BJ)": 3.68}, "agreement": "They agree on its sign, and span 0.42 eV (11% of ωB97M-V's).", "of_which_eV": {"zero-point": -0.25, "spin–orbit": 0.0}}, {"ion pair": "e⁻ + SiEt(NMe2)3 → SiEt(NMe2)2⁺ + NMe2⁻ + e⁻", "eV": {"ωB97M-V": 8.76, "PBE0-D3(BJ)": 8.69, "r²SCAN-D4": 8.56, "B2GP-PLYP-D3(BJ)": 8.69}, "agreement": "They agree on its sign, and span 0.20 eV (2% of ωB97M-V's).", "of_which_eV": {"zero-point": -0.17, "spin–orbit": 0.0}}]}], "notes": ["In ωB97M-V the lowest dissociative ionisation here is e⁻ + SiEt(NMe2)3 → Si(NMe2)3⁺ + C2H5 + 2 e⁻, at 8.62 eV. It's the lowest in the other methods too.", "In ωB97M-V the lowest dissociative attachment here is e⁻ + SiEt(NMe2)3 → Si(NMe2)3⁻ + C2H5, at 2.71 eV. It's the lowest in the other methods too."]}, "structures": [{"species": "SiEt(NMe2)3", "spin": "singlet", "in_ωB97X-D3(BJ)": {"parts": [{"part": "Si", "count": 1, "Hirshfeld_charge_e": 0.44}, {"part": "Et", "count": 1, "distances_Å": {"Si–C": 1.875}, "Hirshfeld_charge_e": -0.09}, {"part": "NMe2", "count": 3, "distances_Å": {"Si–N": 1.728}, "Hirshfeld_charge_e": -0.12}], "angles_degrees": {"C–Si–N": [108, 113], "N–Si–N": [105, 106, 117]}, "zero_point_energy_eV": 8.632, "atoms_Å": "Si 0.000 0.000 0.000; C -2.819 0.168 -0.200; C -1.623 -0.687 -0.641; H -3.778 -0.253 -0.543; H -2.865 0.245 0.898; H -2.746 1.195 -0.590; H -1.621 -0.809 -1.737; H -1.721 -1.707 -0.228; C 2.585 -0.926 0.163; N 1.236 -1.168 -0.309; C 1.187 -2.109 -1.408; H 3.238 -0.500 -0.625; H 2.574 -0.225 1.010; H 3.057 -1.865 0.510; H 0.150 -2.299 -1.717; H 1.627 -3.080 -1.112; H 1.747 -1.753 -2.297; C 1.327 2.411 -0.237; N 0.233 1.571 -0.686; C -0.208 1.908 -2.023; H 1.644 2.122 0.775; H 1.022 3.474 -0.205; H 2.210 2.340 -0.904; H -1.045 1.269 -2.335; H -0.556 2.957 -2.069; H 0.599 1.797 -2.775; C 0.248 -0.836 2.639; N 0.014 0.248 1.706; C -0.555 1.422 2.336; H 0.655 -1.710 2.112; H 0.970 -0.539 3.424; H -0.684 -1.147 3.151; H -0.783 2.188 1.583; H -1.494 1.184 2.875; H 0.143 1.859 3.075"}}, {"species": "SiEt(NMe2)3⁺", "spin": "doublet", "⟨S²⟩_in_ωB97M-V": 0.76, "starts_relaxed": {"by the learned potential": 36, "by DFT": 2}, "in_ωB97X-D3(BJ)": {"parts": [{"part": "Si", "count": 1, "Hirshfeld_charge_e": 0.48, "Hirshfeld_spin": 0.01}, {"part": "Et", "count": 1, "distances_Å": {"Si–C": 1.847}, "Hirshfeld_charge_e": 0.01, "Hirshfeld_spin": 0.0}, {"part": "NMe2", "count": 1, "distances_Å": {"Si–N": 1.746}, "Hirshfeld_charge_e": 0.22, "Hirshfeld_spin": 0.43}, {"part": "NMe2", "count": 1, "distances_Å": {"Si–N": 1.772}, "Hirshfeld_charge_e": 0.28, "Hirshfeld_spin": 0.55}, {"part": "NMe2", "count": 1, "distances_Å": {"Si–N": 1.686}, "Hirshfeld_charge_e": 0.01, "Hirshfeld_spin": 0.0}], "angles_degrees": {"C–Si–N": [111, 112, 117], "N–Si–N": [95, 109, 110]}, "zero_point_energy_eV": 8.616, "atoms_Å": "Si 0.000 0.000 0.000; C -1.936 -1.978 -0.250; C -1.437 -0.692 -0.933; H -2.831 -2.372 -0.752; H -1.172 -2.772 -0.265; H -2.201 -1.796 0.803; H -2.228 0.079 -0.909; H -1.226 -0.874 -1.998; C 1.670 -1.788 -1.359; N 1.437 -0.977 -0.176; C 2.625 -0.737 0.625; H 2.119 -2.751 -1.063; H 0.732 -1.990 -1.889; H 2.374 -1.289 -2.050; H 2.384 -0.120 1.499; H 3.408 -0.234 0.028; H 3.037 -1.700 0.971; C 1.603 2.309 -0.137; N 0.674 1.422 -0.813; C 0.669 1.544 -2.260; H 1.541 2.172 0.948; H 1.356 3.354 -0.388; H 2.638 2.121 -0.475; H -0.087 0.888 -2.706; H 0.444 2.587 -2.539; H 1.662 1.293 -2.676; C -0.093 -0.606 2.695; N -0.239 0.376 1.626; C -1.032 1.544 1.996; H 0.438 -1.499 2.336; H 0.478 -0.182 3.540; H -1.076 -0.932 3.079; H -1.134 2.233 1.143; H -2.047 1.259 2.324; H -0.550 2.097 2.820"}}], "run_times": ["ωB97X-D3(BJ) relaxations of a neutral species, with its vibrations, and its single points in four functionals and with spin–orbit coupling, and its ions at that structure, its Hartree–Fock orbitals and its dipole in small fields, in PySCF, 2 runs (28 to 35 atoms): 2,507 to 2,787 s each on 16 vCPUs (AMD EPYC).", "search over the ions' shapes, conformers and spins, with the learned potential OrbMol-v2, 5 runs (7 to 35 atoms): 40 to 331 s each on 4 vCPUs (AMD EPYC).", "ωB97X-D3(BJ) relaxations of a cation, with its vibrations, and its single points in four functionals and with spin–orbit coupling, in PySCF, 2 runs (28 to 35 atoms): 1,251 to 3,546 s each on 16 vCPUs (AMD EPYC).", "ωB97X-D3(BJ) relaxations of an anion, in PySCF (35 atoms): 1,080 s on 16 vCPUs (AMD EPYC).", "ωB97X-D3(BJ) relaxations of an anion, with its vibrations, and its single points in four functionals and with spin–orbit coupling, in PySCF (28 atoms): 1,355 s on 16 vCPUs (AMD EPYC).", "ωB97X-D3(BJ) relaxations of a neutral species, with its vibrations, and its single points in four functionals and with spin–orbit coupling, and its ions at that structure, its Hartree–Fock orbitals and its dipole in small fields, in PySCF, 2 runs (7 to 9 atoms): 108 to 333 s each on 4 vCPUs (AMD EPYC).", "ωB97X-D3(BJ) relaxations of a cation, with its vibrations, and its single points in four functionals and with spin–orbit coupling, in PySCF, 2 runs (7 to 9 atoms): 83 to 185 s each on 4 vCPUs (AMD EPYC, Intel Xeon).", "ωB97X-D3(BJ) relaxations of an anion, with its vibrations, and its single points in four functionals and with spin–orbit coupling, in PySCF, 2 runs (7 to 9 atoms): 101 to 236 s each on 4 vCPUs (AMD EPYC, Intel Xeon).", "ωB97X-D3(BJ) relaxations of a neutral species, with its vibrations, and its single points in four functionals and with spin–orbit coupling, and its ions at that structure, its Hartree–Fock orbitals and its dipole in small fields, in PySCF (26 atoms): 2,430 s on 8 vCPUs (AMD EPYC).", "ωB97X-D3(BJ) relaxations of a cation, with its vibrations, and its single points in four functionals and with spin–orbit coupling, in PySCF (26 atoms): 1,478 s on 8 vCPUs (AMD EPYC).", "ωB97X-D3(BJ) relaxations of an anion, with its vibrations, and its single points in four functionals and with spin–orbit coupling, in PySCF (26 atoms): 2,279 s on 8 vCPUs (AMD EPYC)."]}